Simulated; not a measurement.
{"formula": "Rb2LiSbCl6", "space_group": "Fm-3m", "property": "Mössbauer parameters", "of": {"nucleus": "121Sb"}, "method": {"name": "r²SCAN+rVV10", "program": "dft", "known_error": "In our tests its isomer shifts missed 16 measured ones by 0.5 mm/s on average, and its quadrupole couplings missed 83 measured ones of various elements, three of them Sb's, by 10% in the median."}, "notes": ["The parameters are for atoms at rest. Velocities are for the γ ray of 37.13 keV.", "The isomer shift is against InSb, from the density at the nucleus by a straight line that is fitted to the measured shifts of 16 sites. In our tests that line put InSb itself at +0.47 mm/s, and not at zero. How well it ranks similar crystals hasn't been tested.", "The values leave out spin–orbit coupling.", "The remaining notes are on the crystal's structure and ground state.", "The gap of a halide in r²SCAN+rVV10 is typically 25 to 35% too narrow, by our tests.", "With spin–orbit coupling a gap in r²SCAN+rVV10 is usually too narrow, so it needn't be nearer the real one than the gap without."], "structure": {"cell": {"a": 10.284}, "sites": [["Rb", "8c", 0.25, 0.25, 0.25], ["Li", "4a", 0, 0, 0], ["Sb", "4b", 0.5, 0.5, 0.5], ["Cl", "24e", 0.2444, 0, 0]], "relaxed_in": "r²SCAN+rVV10", "starting_structure": "a calculated one from the Materials Project"}, "values": {"sites": {"Sb": {"isomer_shift_mm_per_s": -10.96, "quadrupole_coupling_mm_per_s": 0}}}, "ground_state": {"method": "r²SCAN+rVV10", "program": "dft", "energy_above_hull_meV_per_atom": 17, "magnetic_order": "none"}, "notes_on_the_results": {"notes": ["By Löwdin's projections, Sb's valence shell holds 1.96 s and 1.92 p electrons. These counts move charge from anions to cations, so they compare only between sites with like neighbours, and to about 0.03 electron. In a few test crystals an s electron was worth about −19 mm/s of shift, and a p electron +1."]}, "run_times": {"this_property": ["r²SCAN+rVV10 single point with electric field gradients (10 atoms, 5×5×5 k-mesh): 9 s on 4 vCPUs (AMD EPYC).", "r²SCAN+rVV10 single point (10 atoms, 5×5×5 k-mesh): 17 s on 4 vCPUs (Intel Xeon).", "Together these used 1.7 vCPU-minutes."]}}